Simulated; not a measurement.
{"formula": "BiInO3", "space_group": "R3c", "property": "band gap", "method": {"name": "HSE06, without phonons or spin–orbit coupling, but for the values that name the coupling", "program": "dft", "known_error": "In our tests on 56 compounds of Tl, Pb or Bi, HSE06 without spin–orbit coupling missed the measured gap by 0.5 eV on average, and was usually too wide."}, "notes": ["HSE06's band edges were sought on its k-mesh, at points where the ground state's bands lie at or near their edges, and where its own levels pointed to a narrower gap. So a place that symmetry doesn't fix is usually taken from those bands, and is only rough.", "The change that spin–orbit coupling makes to the gap is from HSE06 made self-consistent with it.", "In our tests on 16 gaps under 4 eV, HSE06 with the coupling was 0.2 eV narrower than measured on average, and it can be 1 eV narrower in an ionic crystal.", "Coordinates of k are in the reciprocal axes of the conventional cell."], "values": {"band_gap_eV": 4.26, "gap_type": "indirect", "valence_top_at": "near k = (0.1, 0.14, 1.38)", "conduction_bottom_at": "zone-boundary point k = (0, 0.5, 1)", "least_direct_gap_eV": 4.43, "least_direct_gap_at": "zone-boundary point k = (0, 0.5, 1)", "band_gap_with_spin_orbit_eV": 3.81, "least_direct_gap_with_spin_orbit_eV": 3.99}, "structure": {"cell": {"a": 5.862, "c": 14.612}, "sites": [["Bi", "6a", 0, 0, 0], ["In", "6a", 0, 0, 0.2165], ["O", "18b", 0.0931, 0.3679, 0.2753]], "relaxed_in": "r²SCAN", "starting_structure": "a calculated one from the Alexandria database"}, "ground_state": {"method": "r²SCAN", "program": "dft", "energy_above_hull_meV_per_atom": 31, "band_gap_eV": 3.54, "band_gap_with_spin_orbit_eV": 3.11, "magnetic_order": "none"}, "run_times": {"this_property": ["HSE06 single point with band energies, 2 runs (10 atoms, bands at 4 k-points): 12 s (3×3×3 k-mesh) and 18 s (50 k-points) on 16 vCPUs (AMD EPYC).", "HSE06+SOC single point with band energies (10 atoms, 3×3×3 k-mesh, bands at 4 k-points): 88 s on 16 vCPUs (AMD EPYC).", "Together these used 31 vCPU-minutes."]}}